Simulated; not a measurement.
{"formula": "PtTe2F", "space_group": "C2/m", "property": "lattice thermal conductivity", "of": {"temperature_K": 300}, "method": {"name": "the phonons' Boltzmann equation with three-phonon, four-phonon and isotope scattering, and wave-like tunnelling between branches, on forces from r²SCAN+rVV10", "program": "The DFT code, phono3py 4.13 and FourPhonon 1.3, with our own scripts for the force constants", "known_error": "In our test of r²SCAN+rVV10 near 300 K on 14 crystals of layers or chains, and none of molecules, it was typically a factor of 1.4 from the measured value, and mostly too high."}, "notes": ["The crystal is taken as perfectly ordered, and any mixing of its elements on one kind of site, as in a solid solution, would usually lower the conductivity, and greatly if their masses differ widely.", "The conductivity is a mean over directions, for the perfect lattice as it is at 0 K, whether or not that survives to this temperature.", "The force constants were fitted to the forces in 178 randomly displaced supercells, with Born charges found by perturbation theory with r²SCAN.", "Across weak bonds the value is the least sure: in three layered crystals, other random supercells moved it by 11 to 24%, and the ratio of the best direction to the worst by up to 37%.", "The strongest bonds set the cubic forces' share, which says little of a loosely held atom.", "The carriers' medians are weighted by the heat that each mode carries, and that of the free path needn't be the product of the other two. These medians follow whichever modes still carry the heat, so more scattering can raise them.", "The carriers' speed along a direction is only its part that way, and the figures that name no direction are of the mean.", "Branches are counted from the lowest at each wavevector.", "The phonons' mesh has 1,350 wavevectors, and a listed mode's share of the heat is that of all its equivalent wavevectors together. The modes nearest Γ also stand for the longer waves that the mesh misses, so their shares, and those of the lowest frequencies, depend on the mesh.", "Tunnelling between branches is in the conductivity, and is left out of the shares of the heat and of the medians.", "An element's sites are numbered in the order in which the structure lists them.", "Wavevectors q are in the reciprocal axes of the conventional cell.", "The values leave out spin–orbit coupling.", "The remaining notes are on the crystal's structure and ground state.", "The ground state's two gaps alone don't show whether spin–orbit coupling has inverted the bands.", "Without spin–orbit coupling, a narrow gap in r²SCAN+rVV10 of a compound of Sb, Te, Hg or Tl can be too wide as well as too narrow.", "With spin–orbit coupling a gap in r²SCAN+rVV10 is usually too narrow, unless the bands are inverted, so it needn't be nearer the real one than the gap without."], "structure": {"cell": {"a": 13.099, "b": 3.953, "c": 7.164, "beta": 103.14}, "sites": [["Pt", "2a", 0, 0, 0], ["Pt", "2d", 0, 0.5, 0.5], ["Te", "4i", 0.1018, 0, 0.3736], ["Te", "4i", 0.3902, 0, 0.1065], ["F", "4i", 0.2744, 0, 0.8606]], "relaxed_in": "r²SCAN+rVV10", "starting_structure": "a calculated one from the Alexandria database"}, "values": {"conductivity_W_per_m_K": 4.6, "conductivity_by_axis_W_per_m_K": {"a": 1.2, "b": 9.9, "c": 2.7}, "principal_conductivities_W_per_m_K": [1.1, 2.8, 9.9], "isotopically_pure_conductivity_W_per_m_K": 4.6, "conductivity_in_100_nm_grains_W_per_m_K": 3.4, "conductivity_by_axis_within_one_100_nm_grain_W_per_m_K": {"a": 0.91, "b": 7.4, "c": 2.0}, "frequency_below_which_heat_is_carried_in_100_nm_grains_cm-1": {"50%": 54, "90%": 96}, "percent_of_heat_by_the_lowest_three_branches_in_100_nm_grains": 60, "lattice_thermal_diffusivity_mm2_per_s": 2.6, "isochoric_heat_capacity_MJ_per_m3_K": 1.74, "heat_carriers": {"median_free_path_nm": 26, "median_speed_km_per_s": 2.0, "median_lifetime_ps": 12, "percent_of_heat_capacity_that_carries_half_the_heat": 3.5}, "heat_carriers_along_the_best_direction": {"median_speed_km_per_s": 1.9, "median_lifetime_ps": 12, "percent_of_heat_capacity_that_carries_half_the_heat": 2.7}, "heat_carriers_along_the_worst_direction": {"median_speed_km_per_s": 0.77, "median_lifetime_ps": 13, "percent_of_heat_capacity_that_carries_half_the_heat": 0.82}, "frequency_below_which_heat_is_carried_cm-1": {"50%": 49, "90%": 85}, "percent_of_heat_by_frequency_cm-1": {"0 to 20": 13, "20 to 40": 27, "40 to 60": 26, "60 to 80": 20, "80 to 100": 8, "100 to 120": 2, "120 to 140": 2, "over 140": 3}, "percent_of_heat_by_branch": {"1": 17, "2": 24, "3": 24, "4": 15, "5": 11, "6": 2, "7 to 24": 7}, "modes_that_carry_the_most_heat": [{"branch": 3, "at": "q = (0, 1/15, 0)", "equivalent_wavevectors": 2, "frequency_cm-1": 23, "speed_km_per_s": 4.0, "lifetime_ps": 93, "percent_of_heat": 2.5}, {"branch": 3, "at": "q = (0, 1/15, 1/9)", "equivalent_wavevectors": 4, "frequency_cm-1": 26, "speed_km_per_s": 3.6, "lifetime_ps": 53, "percent_of_heat": 1.8}, {"branch": 3, "at": "q = (1/5, 1/15, 0)", "equivalent_wavevectors": 4, "frequency_cm-1": 26, "speed_km_per_s": 3.5, "lifetime_ps": 32, "percent_of_heat": 1.0}, {"branch": 2, "at": "q = (1/5, 1/15, −1/9)", "equivalent_wavevectors": 4, "frequency_cm-1": 16, "speed_km_per_s": 2.1, "lifetime_ps": 81, "percent_of_heat": 0.9}, {"branch": 3, "at": "q = (1/5, 1/15, 1/9)", "equivalent_wavevectors": 4, "frequency_cm-1": 27, "speed_km_per_s": 3.3, "lifetime_ps": 35, "percent_of_heat": 0.8}, {"branch": 3, "at": "q = (0, 0, 1/9)", "equivalent_wavevectors": 2, "frequency_cm-1": 17, "speed_km_per_s": 3.1, "lifetime_ps": 55, "percent_of_heat": 0.8}, {"branch": 3, "at": "q = (1/5, 0, −1/9)", "equivalent_wavevectors": 2, "frequency_cm-1": 17, "speed_km_per_s": 3.0, "lifetime_ps": 60, "percent_of_heat": 0.8}, {"branch": 2, "at": "q = (0, 0, 1/9)", "equivalent_wavevectors": 2, "frequency_cm-1": 7, "speed_km_per_s": 1.5, "lifetime_ps": 210, "percent_of_heat": 0.7}], "heat_capacity_weighted_anharmonic_linewidth_percent_of_frequency": 1.9, "cubic_forces_at_classical_thermal_displacements_percent_of_harmonic": 18, "four_phonon_percent_of_heat_carrying_phonons_scattering": 8, "tunnelling_percent_of_conductivity": 2}, "ground_state": {"method": "r²SCAN+rVV10", "program": "dft", "energy_above_hull_meV_per_atom": 94, "magnetic_order": "none"}, "notes_on_the_results": {"notes": ["The direction of the lowest principal value lies 5° from the normal to b and c.", "The conductivity would be 11% higher without four-phonon scattering, and 8% lower in the relaxation-time approximation.", "Our own correction for the longest sound waves, which phono3py's mesh samples poorly, gives 6% of the conductivity.", "The grains' walls are taken to scatter every phonon. The conductivity in grains includes 0.11 W/(m K) of tunnelling, which was calculated again with the walls' scattering added to the modes' widths. The values by axis within one grain include tunnelling.", "By the fitted force constants, the lowest optical mode at Γ is 44 cm⁻¹, moving the atoms mostly along a, with 52% of its kinetic energy on Pt (35% on Pt2 and 17% on Pt1) and 46% on Te (26% on Te2 and 20% on Te1); and the lowest mode of the waves that double the cell, at the zone-boundary point q = (1, 0, 0), is 7 cm⁻¹, moving the atoms mostly along c, with 54% of its kinetic energy on Te (28% on Te2 and 26% on Te1) and 44% on Pt (23% on Pt1 and 21% on Pt2). Under 40 cm⁻¹ the fit can be off by tens of cm⁻¹, and can hide a weak instability. A mode can be low because its atoms are heavy, so these shares needn't show which atom is held most loosely.", "A separate calculation of its harmonic spectrum, by frozen waves, found no imaginary mode at its own wavevectors."]}, "run_times": {"this_property": ["Drawing of randomly displaced supercells: 1 s on 4 vCPUs (AMD EPYC).", "r²SCAN+rVV10 single point, 182 runs: from 9 s (24 atoms, 3×3×3 k-mesh) to 83 s (40 atoms, 3×3×3 k-mesh) on 16 vCPUs, summing to 84 min.", "r²SCAN DFPT permittivity and Born charges with their ground state (8 atoms, 225 k-points, 675-point k-mesh for the density and further k-points of its own for the field's response): 3.7 min on 16 vCPUs (Intel Xeon).", "phono3py and FourPhonon, phonon Boltzmann transport with three-phonon scattering and randomly sampled four-phonon processes, after a fit of force constants to given forces (8 atoms, 1,350 three-phonon q-points): 5.0 min on 16 vCPUs (AMD EPYC).", "Together these used 25 vCPU-hours."]}}